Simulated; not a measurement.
{"formula": "Zn3TeO6", "space_group": "R3", "property": "piezoelectric response", "method": {"name": "r²SCAN, from the Berry phases and stresses of strained cells, the Born charges and the vibrations at Γ, at 0 K", "program": "dft", "known_error": "In our tests of r²SCAN on three crystals like wurtzite, d₃₃ was 2 to 20% from the measured one, and a soft crystal's coefficients, or those whose electrons' and atoms' parts largely cancel, can be much further off."}, "notes": ["The coefficients are the independent ones of one domain, in Voigt's notation, with x along a and y in the plane of a and b. e is for a held strain, and d for a free crystal. Both change sign in the inverted crystal.", "The values leave out spin–orbit coupling.", "The remaining notes are on the crystal's structure and ground state.", "The gap of an oxide of Zn, Cd, In or tetravalent Sn in r²SCAN is often half the real one."], "caution": "Some of these results are doubtful; see the notes after them.", "values": {"largest_longitudinal_e_C_per_m2": 0.85, "largest_longitudinal_d_pC_per_N": 4.4, "largest_shear_d_pC_per_N": 8.9, "size_of_hydrostatic_d_pC_per_N": 2.9, "largest_longitudinal_g_mV_m_per_N": 37.6, "largest_thickness_coupling_k2_percent": 1.5, "largest_shear_thickness_coupling_k2_percent": 2.6, "largest_clamped_film_e31f_C_per_m2": 0.71, "largest_harvesting_figure_GPa": 4.5, "e_C_per_m2": {"e11": 0.38, "e14": 0.0, "e15": 0.04, "e22": 0.2, "e31": 0.17, "e33": 0.85}, "d_pC_per_N": {"d11": 3.4, "d14": -2.4, "d15": 3.8, "d22": 1.9, "d31": -0.5, "d33": 4.0}, "elastic_constants_GPa": {"C11": 290, "C12": 160, "C13": 103, "C33": 242, "C44": 38.8, "C14": 17.4, "C15": -6.0}}, "structure": {"cell": {"a": 5.19, "c": 13.794}, "sites": [["Zn", "3a", 0, 0, 0], ["Zn", "3a", 0, 0, 0.2201], ["Zn", "3a", 0, 0, 0.4919], ["Te", "3a", 0, 0, 0.7068], ["O", "9b", 0.0321, 0.6994, 0.7786], ["O", "9b", 0.0452, 0.3708, 0.2844]], "relaxed_in": "r²SCAN", "starting_structure": "a calculated one from the Open Quantum Materials Database"}, "ground_state": {"method": "r²SCAN", "program": "dft", "energy_above_hull_meV_per_atom": 30, "magnetic_order": "none"}, "notes_on_the_results": {"notes": ["The longitudinal e is largest in size along c, at +0.85 C/m². Of that, −0.04 comes from the electrons with the atoms held, and +0.89 from the atoms' shifts, to which the vibration at 146 cm⁻¹ (89% Zn, by kinetic energy) gives +0.51.", "A plate's most nearly longitudinal thickness vibration has a coupling k² of up to 1.5%, with the plate's normal along c. Along it, the static permittivity with the cell held is 22.5, and the stiffness against stretching is 242 GPa. A shear thickness vibration's k² is up to 2.6%, with the normal along (x, y, z) = (0.82, 0.37, 0.43). Its motion is along (x, y, z) = (−0.23, 0.83, −0.51), with an e of 0.39 C/m² in size and a stiffness at zero field of 44.8 GPa. The static permittivity along that normal is 14.2.", "In a film that its substrate holds in the plane, the transverse coefficient e₃₁,f, which is the charge on its faces for a stretch in the plane, is up to 0.71 C/m² in size, with the film's normal along (x, y, z) = (0.64, 0.76, 0.11). With that normal, e₃₁,f is +0.71 C/m² for a stretch along (x, y, z) = (0.76, −0.65, 0.03), against +0.20 for one across that. Of the +0.71, +0.06 comes from the electrons with the atoms held, and +0.65 from the atoms' shifts, to which the vibration at 157 cm⁻¹ (69% Zn and 28% O, by kinetic energy) gives +0.38. The harvesting figure e₃₁,f²/ε is up to 4.5 GPa, with the normal along (x, y, z) = (0.64, 0.77, 0.07), where the film's relative permittivity is 12.4.", "In size, the largest longitudinal d is 4.4 pC/N, along (x, y, z) = (−0.33, 0.89, 0.31). The largest voltage coefficient g of a plate with electrodes on its faces, which is d over the free crystal's permittivity, both along its normal, is 37.6 mV m/N, along (x, y, z) = (−0.34, 0.92, 0.18). The largest shear coefficient of any cut is 8.9 pC/N in size, with the field along (x, y, z) = (0.92, 0.37, 0.16), and the shear in a plane that contains the field. The hydrostatic coefficient, which is the polarisation that an equal pressure on all sides gives, is 2.9 pC/N in size. For a field along the polar axis, in whichever sense gives the larger result, the least of the three principal strain coefficients is −0.5 pC/N. That is no further from zero than its error of 0.8 pC/N, so its sign isn't settled.", "The remaining notes are on the crystal's structure and ground state.", "The crystal lies 30 meV per atom above another structure of this formula, one built by analogy with a form of Zn₂CoTeO₆, in space group C2/c.", "Another structure of this formula, a measured one (COD 2211529) in space group C2/c, lies 23 meV per atom below the crystal."]}, "run_times": {"this_property": ["r²SCAN DFPT Γ-point phonons, permittivity and Born charges with their ground state (10 atoms, 162 k-points, further k-points of its own for the field's response): 48 s on 16 vCPUs (Intel Xeon).", "r²SCAN single point with Berry-phase polarisation, 5 runs (10 atoms, 5×5×5 k-mesh): 11 to 27 s each on 4 vCPUs (Intel Xeon), summing to 1.7 min.", "Together these used 20 vCPU-minutes."]}}